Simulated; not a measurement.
{"material": "amorphous Y₀.₈Mg₀.₂O₁.₄ on GaN", "family": "amorphous insulators on GaN and silicon carbide", "design": {"channel": "GaN", "host": "Y", "guest": "Mg", "share": 0.2, "nitrogen": 0}, "what": "one cell of amorphous Y₀.₈Mg₀.₂O₁.₄", "formula": "Mg9Y36O63", "method": "Quenched from the melt with the learned potential PET-MAD, which also gave the vibrations, and relaxed with its cell in r²SCAN (our DFT code). The gap with vibrations is from one snapshot, so its difference from the gap at rest is noisy. A gap is at Γ. It passes over one filled level for every 20 anions, and up to as many empty ones that are spread over fewer than ten atoms. The optical permittivity is from r²SCAN in VASP.", "check_against_measurements": {"summary": "Barriers for holes were compared with 18 photoemission values from three groups, mostly of simple oxides on GaN. A change of insulator within one group's values was 0.63 eV off, against 1.03 eV for predicting no change, but among the metal oxides alone it was hardly better than predicting no change. Barriers for electrons failed the same check (1.6 eV off, no better than no change), and oxynitrides, the interface's own dipole and the other properties are unchecked.", "properties": {"barrier for holes": {"bar": "missed, with an error in a change of 0.63 eV, where 0.5 was allowed and predicting no change gives 1.03", "least_change_taken_as_resolved": "0.65 eV"}}, "failed": {"barrier for electrons": "an error in a change of 1.63 eV, against a bar of 0.50 and 1.60 for predicting no change"}}, "known_limit": "Against 12 measured cases on GaN and SiC, ten of this method's conduction edges were within about 0.8 eV, as often high as low. MgO's was about 3 eV too low, and that of an oxide of Al and Ti 1.5 eV too high. So a change in the barrier for electrons between insulators was no better than predicting none.", "caveats": ["By our own rule, a cell is partly crystallised if its cations' strongest Bragg peak is over half a perfect crystal's. Glassy ones have 0.15 to 0.4 of it, and some lie between.", "The hybrid's gaps of these glasses can miss those of real films by about 2 eV either way. Silica's is 9.9 eV against a measured 8.9 (Afanas'ev and Stesmans, 2000), and MgO's barriers on GaN are 2.3 eV for holes and 0.1 for electrons, against a measured 1.2 and 2.8 (Supardan and colleagues, 2019)."], "quench_ps": 13.8, "partly_crystallised": false, "density_g_cm3": 4.728, "optical_permittivity_zz": 3.663, "gap_ev": {"r2scan": 4.006, "hse06": 4.981, "dielectric_dependent_pbe0": 5.918, "dielectric_dependent_pbe0_with_vibrations": 5.765}, "cations": {"Mg": {"anions_around": 4.444, "median_bond_angstrom": 2.024}, "Y": {"anions_around": 6.139, "median_bond_angstrom": 2.279}}, "largest_force_left_ev_angstrom": 0.035, "structure_from_learned_potential": {"lattice_angstrom": [[11.598, 0.0, 0.0], [0.0, 11.598, 0.0], [0.0, 0.0, 11.598]], "sites_fractional": [["Y", 0.7696, 0.8613, 0.1633], ["Mg", 0.7355, 0.0218, 0.4414], ["Y", 0.4218, 0.1974, 0.1278], ["O", 0.7248, 0.7572, 0.9904], ["Y", 0.6716, 0.3232, 0.3954], ["O", 0.3088, 0.2121, 0.2811], ["Mg", 0.611, 0.7894, 0.3616], ["Y", 0.7999, 0.7777, 0.6054], ["O", 0.9819, 0.2034, 0.0754], ["O", 0.2855, 0.5021, 0.9309], ["O", 0.4716, 0.8535, 0.7329], ["Y", 0.8112, 0.5833, 0.3452], ["O", 0.7511, 0.8942, 0.7805], ["O", 0.9437, 0.6405, 0.9104], ["O", 0.1099, 0.0013, 0.1056], ["O", 0.7679, 0.1825, 0.4941], ["Y", 0.1802, 0.0405, 0.9073], ["O", 0.2512, 0.2463, 0.5476], ["Mg", 0.752, 0.1403, 0.1867], ["Y", 0.1396, 0.1622, 0.1967], ["Mg", 0.6337, 0.6397, 0.0886], ["Y", 0.4649, 0.5065, 0.8634], ["O", 0.8227, 0.0136, 0.2896], ["O", 0.9432, 0.8083, 0.094], ["Y", 0.4442, 0.8382, 0.5485], ["O", 0.5837, 0.9478, 0.4213], ["O", 0.442, 0.0206, 0.1814], ["Y", 0.2959, 0.3032, 0.8954], ["Y", 0.2402, 0.3552, 0.393], ["O", 0.0711, 0.3229, 0.29], ["O", 0.1499, 0.5199, 0.4807], ["O", 0.1119, 0.562, 0.7077], ["O", 0.4454, 0.7009, 0.9401], ["O", 0.9916, 0.9813, 0.8951], ["O", 0.3185, 0.7745, 0.1583], ["Y", 0.9412, 0.2731, 0.898], ["O", 0.4288, 0.7241, 0.3912], ["Y", 0.9272, 0.3762, 0.1633], ["O", 0.6246, 0.7404, 0.5325], ["Y", 0.0907, 0.7342, 0.61], ["Y", 0.9609, 0.9977, 0.6934], ["O", 0.7866, 0.7697, 0.3308], ["O", 0.4702, 0.6034, 0.704], ["O", 0.0105, 0.2868, 0.5754], ["O", 0.4631, 0.3351, 0.9887], ["Y", 0.6092, 0.7643, 0.8353], ["Y", 0.4649, 0.0386, 0.7667], ["O", 0.8542, 0.9444, 0.532], ["O", 0.3234, 0.1346, 0.8233], ["O", 0.503, 0.5387, 0.1501], ["O", 0.2812, 0.5103, 0.2602], ["Y", 0.7145, 0.0558, 0.8795], ["Y", 0.4511, 0.068, 0.3715], ["O", 0.9627, 0.8068, 0.7206], ["O", 0.3678, 0.389, 0.7345], ["O", 0.7837, 0.0293, 0.056], ["O", 0.8659, 0.4033, 0.7425], ["O", 0.0836, 0.9098, 0.5414], ["O", 0.3194, 0.9387, 0.4225], ["O", 0.5523, 0.9605, 0.9275], ["Y", 0.8901, 0.8142, 0.8982], ["Y", 0.9797, 0.9165, 0.3813], ["O", 0.409, 0.0619, 0.5854], ["O", 0.7599, 0.5264, 0.1498], ["Y", 0.1008, 0.5265, 0.8927], ["Y", 0.1425, 0.8202, 0.0972], ["Y", 0.4567, 0.5506, 0.3351], ["O", 0.3917, 0.449, 0.4863], ["O", 0.9655, 0.4423, 0.9923], ["O", 0.609, 0.1563, 0.749], ["O", 0.1314, 0.6293, 0.0742], ["O", 0.0706, 0.0857, 0.376], ["O", 0.6289, 0.5359, 0.9401], ["Mg", 0.1369, 0.2507, 0.6774], ["Y", 0.8027, 0.5166, 0.8772], ["Y", 0.2103, 0.0519, 0.5302], ["Y", 0.2957, 0.5379, 0.6266], ["O", 0.1251, 0.7883, 0.3053], ["O", 0.815, 0.2731, 0.2687], ["O", 0.6176, 0.3695, 0.601], ["Y", 0.9729, 0.4709, 0.589], ["O", 0.1158, 0.3264, 0.8303], ["O", 0.5929, 0.7865, 0.1844], ["O", 0.8484, 0.4216, 0.4531], ["O", 0.5145, 0.2316, 0.429], ["O", 0.8574, 0.1429, 0.7795], ["Y", 0.6118, 0.5578, 0.5948], ["Mg", 0.2991, 0.8138, 0.3199], ["Mg", 0.9522, 0.6277, 0.0838], ["Y", 0.1224, 0.5993, 0.3107], ["O", 0.9645, 0.5537, 0.2382], ["O", 0.729, 0.6386, 0.7309], ["O", 0.9292, 0.6581, 0.5167], ["O", 0.2489, 0.1868, 0.0394], ["O", 0.1261, 0.0827, 0.7075], ["O", 0.6332, 0.5194, 0.3959], ["Y", 0.6313, 0.3878, 0.0757], ["Mg", 0.3418, 0.7746, 0.8099], ["O", 0.6017, 0.2358, 0.1899], ["O", 0.7676, 0.3222, 0.9656], ["Mg", 0.9535, 0.0349, 0.0527], ["Y", 0.4618, 0.8716, 0.0729], ["Y", 0.9411, 0.2322, 0.414], ["Y", 0.4449, 0.2711, 0.5972], ["Y", 0.7539, 0.2584, 0.6674], ["Y", 0.3268, 0.5955, 0.0888], ["O", 0.2795, 0.7368, 0.6458], ["O", 0.2542, 0.8715, 0.927]]}, "structure_after_r2scan": {"lattice_angstrom": [[11.782, 0.043, 0.0], [0.043, 11.596, -0.123], [0.0, -0.123, 11.383]], "sites_fractional": [["Y", 0.7656, 0.8598, 0.1618], ["Mg", 0.7377, 0.0214, 0.4417], ["Y", 0.4189, 0.208, 0.141], ["O", 0.7309, 0.7467, 0.9896], ["Y", 0.6719, 0.3198, 0.3953], ["O", 0.3008, 0.2215, 0.2895], ["Mg", 0.607, 0.7838, 0.3589], ["Y", 0.8009, 0.7772, 0.6002], ["O", 0.9843, 0.202, 0.0685], ["O", 0.2856, 0.5053, 0.9316], ["O", 0.4722, 0.8529, 0.7376], ["Y", 0.8065, 0.5791, 0.3452], ["O", 0.752, 0.8898, 0.7787], ["O", 0.947, 0.64, 0.9094], ["O", 0.1094, 0.0044, 0.1107], ["O", 0.7731, 0.1837, 0.4995], ["Y", 0.179, 0.0461, 0.9089], ["O", 0.2627, 0.2337, 0.5505], ["Mg", 0.7514, 0.138, 0.1858], ["Y", 0.1388, 0.1699, 0.1974], ["Mg", 0.6293, 0.6369, 0.0895], ["Y", 0.4646, 0.5067, 0.8652], ["O", 0.823, 0.0116, 0.2876], ["O", 0.9443, 0.8154, 0.0966], ["Y", 0.4466, 0.8372, 0.5511], ["O", 0.588, 0.9455, 0.4183], ["O", 0.4418, 0.0301, 0.181], ["Y", 0.2967, 0.305, 0.898], ["Y", 0.2197, 0.355, 0.4112], ["O", 0.0635, 0.3308, 0.2857], ["O", 0.1532, 0.5471, 0.4815], ["O", 0.114, 0.5662, 0.7107], ["O", 0.4477, 0.7016, 0.9427], ["O", 0.9962, 0.9767, 0.8937], ["O", 0.3175, 0.7791, 0.1589], ["Y", 0.9434, 0.2698, 0.8907], ["O", 0.4292, 0.7144, 0.3928], ["Y", 0.9197, 0.3766, 0.1578], ["O", 0.6239, 0.7409, 0.5355], ["Y", 0.0942, 0.7305, 0.5991], ["Y", 0.9625, 0.9937, 0.6911], ["O", 0.7763, 0.7622, 0.3264], ["O", 0.4715, 0.6053, 0.7049], ["O", 0.0545, 0.3201, 0.546], ["O", 0.4619, 0.333, 0.99], ["Y", 0.6113, 0.7629, 0.8349], ["Y", 0.4627, 0.038, 0.7736], ["O", 0.8572, 0.9421, 0.5277], ["O", 0.3177, 0.1364, 0.8173], ["O", 0.4995, 0.5361, 0.149], ["O", 0.2782, 0.511, 0.2576], ["Y", 0.7143, 0.0533, 0.8776], ["Y", 0.4529, 0.0609, 0.3757], ["O", 0.9628, 0.8024, 0.7138], ["O", 0.3668, 0.3905, 0.7362], ["O", 0.786, 0.0269, 0.0525], ["O", 0.8704, 0.3977, 0.7401], ["O", 0.0846, 0.9095, 0.5396], ["O", 0.3212, 0.9331, 0.4212], ["O", 0.5581, 0.9577, 0.9298], ["Y", 0.8912, 0.8124, 0.8944], ["Y", 0.9837, 0.9225, 0.3763], ["O", 0.4134, 0.0495, 0.5881], ["O", 0.751, 0.516, 0.1536], ["Y", 0.1015, 0.524, 0.8945], ["Y", 0.1451, 0.8248, 0.0981], ["Y", 0.4503, 0.5372, 0.3381], ["O", 0.3806, 0.4406, 0.4894], ["O", 0.9623, 0.4406, 0.9871], ["O", 0.6044, 0.1557, 0.7536], ["O", 0.1307, 0.6324, 0.078], ["O", 0.0691, 0.0919, 0.3796], ["O", 0.6298, 0.5307, 0.936], ["Mg", 0.1449, 0.2557, 0.6744], ["Y", 0.8049, 0.517, 0.8792], ["Y", 0.2134, 0.047, 0.5321], ["Y", 0.2966, 0.5436, 0.6311], ["O", 0.1244, 0.7863, 0.3052], ["O", 0.8172, 0.2696, 0.2685], ["O", 0.613, 0.371, 0.6057], ["Y", 0.9701, 0.48, 0.5921], ["O", 0.118, 0.3279, 0.8309], ["O", 0.5883, 0.7893, 0.179], ["O", 0.8446, 0.4193, 0.4599], ["O", 0.5214, 0.2235, 0.4309], ["O", 0.8544, 0.1385, 0.7735], ["Y", 0.6142, 0.5588, 0.5962], ["Mg", 0.2967, 0.802, 0.3256], ["Mg", 0.9564, 0.6378, 0.0843], ["Y", 0.1177, 0.5965, 0.3006], ["O", 0.9563, 0.556, 0.2333], ["O", 0.7346, 0.6356, 0.7288], ["O", 0.925, 0.6549, 0.5104], ["O", 0.2519, 0.1885, 0.0422], ["O", 0.1169, 0.092, 0.7049], ["O", 0.6286, 0.5137, 0.3968], ["Y", 0.6312, 0.3838, 0.0715], ["Mg", 0.3443, 0.7762, 0.813], ["O", 0.6044, 0.2383, 0.192], ["O", 0.7695, 0.3174, 0.9611], ["Mg", 0.9539, 0.0316, 0.055], ["Y", 0.457, 0.8761, 0.0727], ["Y", 0.9407, 0.2409, 0.4149], ["Y", 0.4441, 0.2704, 0.5982], ["Y", 0.7433, 0.2592, 0.6754], ["Y", 0.3285, 0.5993, 0.0921], ["O", 0.2791, 0.7405, 0.6486], ["O", 0.2624, 0.881, 0.9305]]}, "run_times": ["r²SCAN and HSE06 on the channel's crystal in our DFT code (4 atoms): 11 s on 16 vCPUs (Intel Xeon).", "melt, quench and vibrations of the glass with PET-MAD, 6 runs (108 atoms): 1,664 to 1,764 s each on 4 vCPUs (AMD EPYC).", "r²SCAN relaxation of the glass in our DFT code, 6 runs (108 atoms): 193 to 602 s each on 16 vCPUs (AMD EPYC, Intel Xeon).", "levels of the glass in our DFT code, once with HSE06 and twice with dielectric-dependent PBE0, 6 runs (108 atoms): 225 to 496 s each on 16 vCPUs (AMD EPYC, Intel Xeon).", "melt and quench of the insulator on the channel with PET-MAD, 10 runs (285 atoms): 675 to 1,600 s each on 16 vCPUs (AMD EPYC, Intel Xeon).", "r²SCAN relaxation of the stack in our DFT code, 10 runs (375 atoms): 264 to 811 s each on 16 vCPUs (AMD EPYC, Intel Xeon)."]}